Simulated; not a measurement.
{"property": "core-level binding energies and their shifts (XPS)", "surface": "bare C54-TiSi₂(001)", "species": "AlMeCl2 (dichloro(methyl)aluminium), after a reaction on the surface. 2 of its Cl are each bonded to 1 Ti of the surface; its Al is bonded to 2 Si and 2 Ti of the surface; its C is bonded to 1 Ti of the surface; 1 of its H is bonded to 1 Ti of the surface. It has gone into one of the slab's bonds. Within the slab 2 Si–Si and 2 Si–Ti bonds opened and 1 Si–Ti and 1 Si–Si bonds formed.", "structure_from": "r²SCAN+rVV10 in our DFT code relaxed it, after a search with a learned potential. That search was for the whole adsorbate and met this product on the way, so other products may lie lower, and the barrier to it wasn't calculated. In that functional it lies at -2.73 eV from the clean slab and the free adsorbate.", "series": ["Core levels of the products of the adsorption of the methylaluminium chlorides on bare C54-TiSi₂(001), changing the number of Cl", "Core levels of the products of the adsorption of compounds of Al on bare C54-TiSi₂(001), changing the ligands", "Core levels of the products of the adsorption of AlMeCl2 on bare silicides and aluminides, changing the compound"], "slab": "The slab was cut from the bulk crystal, with 4 atomic layers. The lowest 2 are held at the bulk's places. Here its cell has 32 Ti, 64 Si, Al, C, 3 H and 2 Cl in all, on 1.57 nm², which makes 0.64 of the added species per nm². This four-layer slab takes a slight (2×1) distortion, which is calculated and not a measured one. The clean face is metastable, as a rearranged form of a slab of 96 atoms lies about 1.1 eV lower in r²SCAN+rVV10.", "definition": "A binding energy is the energy that takes one electron out of that atom's core shell, with the other electrons relaxed and the nuclei held, as in the main line of an X-ray photoelectron spectrum (XPS). It counts from the Fermi level. For a shift from a gas, the clean face's work function is added. A shift is this line less the other, so that a positive one is a higher binding energy. Its initial-state part is the change in the depth of the shell's Kohn–Sham level without a hole, and its final-state part is the rest, which is negative where the hole is better screened. Satellites, multiplets and vibrations are left out.", "method": "Plane-wave PAW DFT in VASP 6.6.1, in r²SCAN, RPBE and PBEsol, all on that one structure, with a cutoff of 450 eV, real-space projectors, Gaussian smearing of 0.15 eV, a Γ-centred 3×3 mesh, and the Coulomb kernel cut off across the vacuum. The PAW files are Ti_sv, Si_GW, Al_GW, C, H and Cl_GW. Each energy is the difference of two self-consistent total energies, with and without the hole (ΔSCF). The hole is spherical and has no spin, and the rest of the core is frozen. The runs have no spin. The electron goes to the Fermi level. Our own classical correction, for a charge and its mirror image with the calculated dipole, takes out the repulsion of the hole's periodic images. Charges are Bader's, from critic2, and count the hole's own. They're only a rough guide to a shift, since a hole makes its atom's basin swell, and the border between two atoms of one element moves easily. So a species' gain of Bader electrons overstates what the hole draws from the slab, most of all where its atom is bonded to the surface. A bond here is a distance within about 0.4 Å of the sum of two covalent radii. For H that is 0.3 Å, so a line's fragment may be named without an H that bridges to the surface.", "scale": "The calculation gives only differences, so each functional is made to match one measured line of each element, which no shift depends on: Al 2p3/2 at 72.7 eV from the Fermi level in aluminium (as given by Preobrajenski et al., 2021); Cl 2p3/2 at 207.39 eV in HCl gas (as given by Beach, 1985); C 1s at 290.84 eV in CH4 gas (as given by Wang and Chong, 2025); Ti 2p3/2 at 453.8 eV from the Fermi level in titanium (as given by the X-Ray Data Booklet); Si 2p3/2 at 107.1 eV in SiH4 gas (our estimate from the 107.3 eV that Ozaki et al., 2016 give for Si 2p, which we take for the doublet's centre).", "known_errors": "Our lab check was on faces of metals, clean and with atoms or small molecules. r²SCAN missed 19 measured shifts of the substrate's own top atoms by 0.07 eV on average, or 20% of their mean size (RPBE by 0.06 eV and PBEsol by 0.06 eV), and by 0.1 at most, and had the right sign in 15 of the 15 of 0.2 eV or more. It missed 34 binding energies by 0.20 eV on average, or 0.05% (RPBE by 0.26 eV and PBEsol by 0.27 eV), and by 0.7 at most. In a change of those from one species or surface to another it missed by 0.29 eV, or 23% of the changes' mean size. That met our own marks. It had no case like this one, with such a species on this sort of substrate, so these values' errors may be larger. The scale of Al and Ti is set in a metallic crystal, and carries over to other materials less well. On such scales r²SCAN's binding energies of gases were off from measurements by -0.1 to +0.1 eV for Sn, -1.2 to -0.3 eV for Ti, -1.1 to -0.3 eV for Cr, +0.3 to +0.4 eV for Fe and +0.2 to +0.9 eV for Co (at most 0.3%), and no other element was tested. A distance between such a line and another element's has that error too, and shifts between like compounds should be surer. On the molecules by which we chose the PAW files, r²SCAN's shifts differed on average from those of all-electron PySCF, whose whole core relaxes, by 0.15 eV for Al (6%; 6 molecules; 0.09 eV in the final-state part alone), 0.09 eV for Cl (3%; 7 molecules; 0.03 eV in the final-state part alone), 0.05 eV for C (1%; 10 molecules; 0.03 eV in the final-state part alone), 0.09 eV for Ti (3%; 3 molecules; 0.10 eV in the final-state part alone) and 0.18 eV for Si (7%; 6 molecules; 0.11 eV in the final-state part alone). In tests on Al, Cu or Ru, a line moved by 0.02 eV on average and 0.07 at most with the holes twice as far apart, at the same coverage (6 holes, in PBEsol); by 0.01 eV on average and 0.02 at most with a finer k-mesh (6 holes, in PBEsol); by 0.04 eV on average and 0.14 at most with a cutoff of 600 eV and exact projectors (6 holes, in r²SCAN). At the top of a tall species the holes' distance moved one by 0.11 eV. No thicker slab of a metal was tested. No shift of a surface species from a free molecule was checked against measurements, and such a one also has the error of the face's vacuum level. The lines are for this coverage, and include the field of the species in the other cells. In three PBEsol tests outside metals, a quarter of the coverage moved a line by 0.14 to 0.37 eV, or 14 to 27% of the species' change to the vacuum level. A line also depends on its structure: bonds 0.02 Å shorter moved one molecule's Hf 4f by 0.22 eV.", "not_calculated": "The lines of 1 further sort of atom in or beside the species.", "substrate": {"about": "Its own lines are of a hole in a supercell of 108 atoms of the bulk crystal, at the slab's calculated lattice. The scales' crystals have lattices of their own, so even a pure metal's line can differ a little from the one that sets its scale.", "binding_energy_eV": {"Ti 2p3/2": {"r²SCAN": 453.35, "RPBE": 453.39, "PBEsol": 453.36}, "Si 2p3/2": {"r²SCAN": 98.97, "RPBE": 99.08, "PBEsol": 99.16}}, "clean_face's_work_function_eV": {"r²SCAN": 3.76, "RPBE": 3.66, "PBEsol": 3.84}, "work_function_with_the_species_in_r²SCAN_eV": 4.06}, "lines": [{"line": "Al 2p3/2", "atom": "Al1", "which_is": "Al in CH3AlCl2, bonded to C and 2 Cl, and to 2 Si and 2 Ti of the surface", "atoms_like_it_with_itself": 1, "bond_lengths_ang": {"C": [2.07], "Cl": [2.32, 2.36], "surface Si": [2.59, 2.66], "surface Ti": [2.77, 3.1]}, "height_over_the_clean_face's_outermost_heavy_atom_ang": 1.3, "binding_energy_eV": {"r²SCAN": 74.18, "RPBE": 74.09, "PBEsol": 74.04}, "shifts": [{"from": "free AlMeCl2's Al bonded to C and 2 Cl", "eV": {"r²SCAN": -3.6, "RPBE": -3.61, "PBEsol": -3.51}, "initial-state_part_in_r²SCAN_eV": -0.3, "final-state_part_in_r²SCAN_eV": -3.3}], "in_r²SCAN": {"bader_charge_without_and_with_the_hole_e": [2.08, 1.23], "species'_gain_of_bader_electrons_with_the_hole": 1.53, "correction_for_the_hole's_images_already_included_eV": 0.0}}, {"line": "Cl 2p3/2", "atom": "Cl2", "which_is": "Cl in CH3AlCl2, bonded to Al, and to Ti of the surface", "atoms_like_it_with_itself": 2, "bond_lengths_ang": {"Al": [2.32], "surface Ti": [2.55]}, "height_over_the_clean_face's_outermost_heavy_atom_ang": 2.5, "binding_energy_eV": {"r²SCAN": 199.2, "RPBE": 199.17, "PBEsol": 199.21}, "shifts": [{"from": "free AlMeCl2's Cl bonded to Al", "eV": {"r²SCAN": -2.94, "RPBE": -2.99, "PBEsol": -2.85}, "initial-state_part_in_r²SCAN_eV": -0.17, "final-state_part_in_r²SCAN_eV": -2.77}], "in_r²SCAN": {"bader_charge_without_and_with_the_hole_e": [-0.8, -0.11], "species'_gain_of_bader_electrons_with_the_hole": 0.46, "range_of_the_like_atoms'_initial-state_shifts_from_this_one_eV": [0.0, 0.07], "correction_for_the_hole's_images_already_included_eV": -0.02}}, {"line": "C 1s", "atom": "C3", "which_is": "C in CH3AlCl2, bonded to 3 H and Al, and to Ti of the surface", "atoms_like_it_with_itself": 1, "bond_lengths_ang": {"H": [1.09, 1.1, 1.11], "Al": [2.07], "surface Ti": [2.39]}, "height_over_the_clean_face's_outermost_heavy_atom_ang": 2.3, "binding_energy_eV": {"r²SCAN": 284.04, "RPBE": 284.04, "PBEsol": 284.1}, "shifts": [{"from": "free AlMeCl2's C bonded to 3 H and Al", "eV": {"r²SCAN": -2.57, "RPBE": -2.64, "PBEsol": -2.52}, "initial-state_part_in_r²SCAN_eV": 0.18, "final-state_part_in_r²SCAN_eV": -2.75}], "in_r²SCAN": {"bader_charge_without_and_with_the_hole_e": [-0.78, -1.37], "species'_gain_of_bader_electrons_with_the_hole": 0.52, "correction_for_the_hole's_images_already_included_eV": -0.02}}, {"line": "Ti 2p3/2", "atom": "Ti4", "which_is": "surface Ti bonded to H and 7 Si, and to C and Al of the species", "atoms_like_it_with_itself": 1, "bond_lengths_ang": {"H": [2.14], "Si": "2.58 to 2.82", "species C": [2.39], "species Al": [2.77]}, "height_over_the_clean_face's_outermost_heavy_atom_ang": 0.1, "binding_energy_eV": {"r²SCAN": 453.91, "RPBE": 453.9, "PBEsol": 453.86}, "shifts": [{"from": "the substrate's own line", "eV": {"r²SCAN": 0.55, "RPBE": 0.51, "PBEsol": 0.5}, "initial-state_part_in_r²SCAN_eV": 0.87, "final-state_part_in_r²SCAN_eV": -0.32}], "in_r²SCAN": {"bader_charge_without_and_with_the_hole_e": [1.25, 0.85], "correction_for_the_hole's_images_already_included_eV": 0.0}}, {"line": "Si 2p3/2", "atom": "Si5", "which_is": "surface Si bonded to 3 Si and 4 Ti, and to Al of the species", "atoms_like_it_with_itself": 1, "bond_lengths_ang": {"Si": [2.32, 2.33, 2.37], "Ti": [2.55, 2.56, 2.82, 2.89], "species Al": [2.59]}, "height_over_the_clean_face's_outermost_heavy_atom_ang": -0.5, "binding_energy_eV": {"r²SCAN": 99.04, "RPBE": 99.14, "PBEsol": 99.24}, "shifts": [{"from": "the substrate's own line", "eV": {"r²SCAN": 0.07, "RPBE": 0.06, "PBEsol": 0.08}, "initial-state_part_in_r²SCAN_eV": -0.05, "final-state_part_in_r²SCAN_eV": 0.12}], "in_r²SCAN": {"bader_charge_without_and_with_the_hole_e": [-0.92, -1.84], "correction_for_the_hole's_images_already_included_eV": 0.0}}, {"line": "Ti 2p3/2", "atom": "Ti6", "which_is": "surface Ti bonded to 8 Si, and to Cl and Al of the species", "atoms_like_it_with_itself": 1, "bond_lengths_ang": {"Si": "2.55 to 2.86", "species Cl": [2.55], "species Al": [3.1]}, "height_over_the_clean_face's_outermost_heavy_atom_ang": 0.1, "binding_energy_eV": {"r²SCAN": 454.16, "RPBE": 454.13, "PBEsol": 454.1}, "shifts": [{"from": "the substrate's own line", "eV": {"r²SCAN": 0.81, "RPBE": 0.74, "PBEsol": 0.74}, "initial-state_part_in_r²SCAN_eV": 1.25, "final-state_part_in_r²SCAN_eV": -0.44}], "in_r²SCAN": {"bader_charge_without_and_with_the_hole_e": [1.34, 0.94], "correction_for_the_hole's_images_already_included_eV": 0.0}}, {"line": "Ti 2p3/2", "atom": "Ti7", "which_is": "surface Ti bonded to 7 Si, and to Cl of the species", "atoms_like_it_with_itself": 1, "bond_lengths_ang": {"Si": "2.56 to 2.85", "species Cl": [2.49]}, "height_over_the_clean_face's_outermost_heavy_atom_ang": 0.1, "binding_energy_eV": {"r²SCAN": 454.03, "RPBE": 454.01, "PBEsol": 453.98}, "shifts": [{"from": "the substrate's own line", "eV": {"r²SCAN": 0.67, "RPBE": 0.62, "PBEsol": 0.62}, "initial-state_part_in_r²SCAN_eV": 1.03, "final-state_part_in_r²SCAN_eV": -0.36}], "in_r²SCAN": {"bader_charge_without_and_with_the_hole_e": [1.31, 0.91], "correction_for_the_hole's_images_already_included_eV": 0.0}}], "agreement_of_the_functionals": {"shifts_whose_sign_they_agree_on": 6, "shifts_whose_sign_they_disagree_on": 0, "other_shifts_within_0.1_eV_of_zero_in_one_or_more": 1, "their_mean_span": "0.08 eV, or 5% of the shifts' mean size"}, "clean_face's_top_atoms'_binding_energies_in_r²SCAN_eV": ["Si bonded to 2 Si and 4 Ti, 0.1 Å deep: 99.04", "Ti bonded to 8 Si, 0.1 Å deep: 453.74", "Ti bonded to 10 Si, 2.2 Å deep: 453.35", "Ti bonded to 10 Si, 2.1 Å deep: 453.68", "Si bonded to 2 Si and 5 Ti, 2.2 Å deep: 99.11"], "structure": {"about": "In Å, with z along the outward normal. The atoms with lines are numbered, and the rest of the species and the slab's nearest atoms follow.", "cell_ang": [[12.547, 0.0, 0.0], [-1.763, 12.492, 0.0], [0.0, 0.0, 20.0]], "atoms": ["Al1 0.00 0.00 0.00", "Cl2 0.64 -1.89 1.19", "C3 0.87 1.57 1.04", "Ti4 1.45 2.01 -1.24", "Si5 -1.33 -1.25 -1.83", "Ti6 0.60 -2.79 -1.19", "Ti7 -3.15 0.44 -1.22", "H 1.82 2.12 0.86", "H 1.14 0.93 1.88", "H 0.13 2.29 1.40", "Cl -2.10 0.29 1.03", "Si -2.81 -0.81 -3.56", "Si 0.19 -1.60 -3.56", "Si -2.11 -3.14 -0.64", "Si 2.17 -0.46 -1.47", "Si 0.92 3.23 -3.46", "Si -3.89 2.92 -1.39", "Si -3.58 1.68 -3.48", "Si 3.24 3.94 -1.35", "Si 1.83 0.68 -3.50", "Si 0.98 -4.15 -3.42", "Si -4.91 -1.62 -1.28", "Si -5.86 0.76 -1.34", "Si 0.54 4.59 -1.35", "Si -1.00 -5.03 -1.35", "Si 4.13 1.39 -1.39", "Si 3.30 -3.51 -1.38", "Ti -1.75 -3.55 -3.41", "Si -1.29 2.59 -1.47", "Si 1.50 -5.51 -1.28", "Ti -0.84 1.11 -3.44", "Ti 2.75 -2.01 -3.42", "Ti 3.65 2.69 -3.53", "Ti -5.37 -0.43 -3.53"]}, "run_times": ["the ground state of a slab in VASP, in PBEsol and then RPBE and then r²SCAN (103 atoms): 2,665 s on 16 vCPUs (AMD EPYC).", "a core hole of a slab in VASP, in PBEsol and then RPBE and then r²SCAN, 7 runs (103 atoms): 2,017 to 3,390 s each on 16 vCPUs (AMD EPYC, Intel Xeon)."]}